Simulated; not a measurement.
{"formula": "Ni2Ge", "space_group": "P6_3/mmc", "property": "dilute substitutional solute", "of": {"solute": "Ag"}, "method": {"name": "r²SCAN supercell, relaxed in a fixed cell and corrected for its strain", "program": "dft", "known_error": "In pure non-magnetic metals, plain r²SCAN missed 22 measured heats of solution by 0.13 eV on average and up to 0.5, 32 changes of volume by 0.6 Å³ and up to 3.8, with transition metals' the worst, and 18 bindings with a vacancy by 0.07 eV and up to 0.2, and all three heats at saturation were 0.3 to 0.7 eV too high; no compound was checked."}, "notes": ["One atom of Ag took the place of one of Ge or Ni in a supercell of 72 atoms that repeats every 9.4 Å, and the atoms were relaxed in the fixed cell. Each of three unlike sites was calculated.", "An element's sites are numbered in the order in which the structure lists them.", "The remaining notes are on the crystal's structure and ground state.", "A real form can lie above another if it is made at high pressure or temperature. DFT can also misrank two forms, as r²SCAN puts rutile above anatase, and hcp Co above bcc."], "caution": "The crystal's structure or ground state is in some doubt; see the notes after the results.", "values": {"heat_of_solution_from_its_element_eV": null, "heat_of_solution_at_saturation_eV": null, "change_of_volume_Å3_per_solute_atom": null}, "structure": {"cell": {"a": 3.979, "c": 5.034}, "sites": [["Ni", "2a", 0, 0, 0], ["Ni", "2c", "1/3", "2/3", 0.25], ["Ge", "2d", "1/3", "2/3", 0.75]], "relaxed_in": "r²SCAN", "starting_structure": "a calculated one from the Materials Project"}, "ground_state": {"method": "r²SCAN", "program": "dft", "energy_above_hull_meV_per_atom": 33, "magnetic_order": "none"}, "notes_on_the_results": {"notes": ["With the Ag on Ge, a check fails. Of the 24 atoms over 5.0 Å away, it moves 1 by more than the 0.5 Å that is allowed. The largest such move is Ni's 0.53 Å, so the supercell may be too small for it, or the crystal unstable. The crystal itself has a lower form, into which the defect lets it relax. With the atom put back, the supercell of 72 atoms relaxes to 8 meV per atom under the crystal, or 0.59 eV in all. There Ni has moved furthest, by 0.34 Å, and to within 0.1 Å the space group is Pnma. In a metal, so small a gain may come from the sampling of k-points. With the Ag on Ni1 or Ni2, a check fails. The crystal itself has a lower form, into which the defect lets it relax. With the atom put back, the supercell of 72 atoms relaxes to 8 meV per atom under the crystal, or 0.59 eV in all. There Ni has moved furthest, by 0.34 Å, and to within 0.1 Å the space group is Pnma. In a metal, so small a gain may come from the sampling of k-points. So the numbers below are only as calculated, and none counts as a value.", "Its heat of solution on Ge is 1.06 eV, counted from fcc Ag (space group Fm-3m). By these energies the host lies above a mixture of other phases, and so can't grow in equilibrium. The conditions that those would set stand in for its growth, with a chemical potential, counted from the element at 0 K, of −0.40 eV for Ge. The heat would be 1.14 eV on Ni1 and 1.58 eV on Ni2. None of the compounds of Ag that were calculated would form first in that growth, so the heat at saturation is the same. The higher the heat at saturation, the less dissolves. The host lies 33 meV per atom above its competing phases of other formulas, and is taken as level with them for the chemical potentials, which is a convention: setting them by the host and some of those phases could move a heat by many times that much.", "With the Ag on Ge, relaxing moves the nearest atoms: 11 Ni by between 0.05 Å inwards and 0.30 Å outwards. The Ag ends 0.11 Å off the site, and as nearest neighbours has 11 Ni at 2.49 to 2.85 Å. By the cell's stress and the host's bulk modulus, each atom of Ag would swell the crystal by 4.4 Å³, or 39% of a mean atom's volume. The solute is set against the supercell relaxed without it, which lies 0.59 eV under the undistorted crystal. The Ag has next to no moment.", "No site between the atoms was calculated. Each cell was relaxed again after the Ag had been pushed 0.3 Å off its place, so that no symmetry could hold it. That lowered the cell's energy by 0.61 eV for the lone Ag on Ge, 0.50 eV for the lone Ag on Ni1 and 0.66 eV for the lone Ag on Ni2, and the results above are for those forms. A lower form may still have been missed. Zero-point motion and the entropy of vibrations are left out.", "The remaining notes are on the crystal's structure and ground state.", "Another structure of this formula, one from the Materials Project in space group Pnma, lies 30 meV per atom below the crystal."]}, "run_times": {"this_property": ["Choice of a supercell: 2 s on 16 vCPUs (Intel Xeon).", "r²SCAN single point (6 atoms, 2,352 k-points): 18 s on 4 vCPUs (AMD EPYC).", "r²SCAN single point, 2 runs (6 atoms, 2,352 k-points): 14 to 15 s each on 4 vCPUs (AMD EPYC).", "r²SCAN single point, 15 runs (72 atoms): from 42 s (3×3×3 k-mesh, spin-polarised) to 8.2 min (196 k-points) on 16 vCPUs, summing to 66 min.", "r²SCAN relaxation in a fixed cell, 12 runs (72 atoms, 3×3×3 k-mesh): from 34 s (5 steps) to 5.0 min (8 steps) on 16 vCPUs (AMD EPYC), summing to 29 min.", "Together these used 25 vCPU-hours.", "Its runs, timed or not, include those on the perfect crystal, but not any shared ones behind its elements' energies and its competing phases."]}}